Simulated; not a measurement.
{"property": "XPS core-level shifts at a defect", "host": "monoclinic HfO₂", "formula": "HfO2", "space_group": "P2_1/c", "defect": "La on a site of Hf next to an interstitial Li", "symbol": "La_Hf–Li_i(0)", "charge": 0, "series": ["Core-level shifts of Li in monoclinic HfO₂", "Core-level shifts of the host's atoms around a guest on a site of Hf next to an interstitial Li in monoclinic HfO₂"], "method": "Every value is calculated by DFT, and not measured, in the plane-wave PAW program VASP 6.6.1. The cell has 144 sites, on a lattice from r²SCAN in our DFT code, with one mean-value k-point, a cutoff of 410 eV and the PAW files Hf_sv_GW, La, Li_GW and O. The start is the lowest state of this charge in an earlier search of many sites, shapes and spins, in r²SCAN and HSE06. Its relaxation is in the meta-GGA r²SCAN, as a closed shell. That state's bonds, charges and core levels are used to choose at most three atoms, within 5.5 Å of the defect. On that structure, r²SCAN, the screened hybrid HSE06 and the GGA PBEsol give each one's binding energy as the difference of two total energies (ΔSCF), without and with a whole core hole. Its electron leaves the cell, the valence electrons relax, and the atoms and the other core electrons are held. The hole has no spin, and there is no spin–orbit coupling. Such an energy holds a constant of the PAW file, so only its shift is given, from a reference in the same supercell. Our own code aligns each cell with the perfect one by its far atoms' core levels, and takes out the potential of a charged defect's images, as Kumagai and Oba's point charges (Phys. Rev. B 89, 195205) in the crystal's calculated static permittivity. Bader charges are from critic2, with the smooth valence density summed in the whole density's basins, so they can differ from all-electron ones. The warm-ups start from neutral atoms' density, which in a charged cell draws a harmless warning from VASP's mixer (BRMIX).", "definitions": "A positive shift is to a higher binding energy. It's that between two peaks of one sample, with one Fermi level, in the limit of few defects. A defect that moves the Fermi level also moves all the peaks together, which isn't counted. A charged defect's own potential is counted, with no screening by free carriers or by a nearby defect of the other sign. The initial-state part is from the Kohn–Sham core level in the ground state, and the screening part is the rest, which is negative where the electrons screen the hole better than at the reference. The final state is the one that an SCF with a closed shell reached, and there are no satellites, widths or intensities. Few atoms lie beside a dilute defect, so a shift doesn't show that its peak could be seen. A small v is a vacancy.", "lab_check": "This method missed its lab check, whose mark was a mean miss of 25%. On 36 shifts of a host's atom with one or two known bonds changed, r²SCAN's mean miss was 0.63 eV, or 56% of the measured shifts' mean size (59% in HSE06 and 52% in PBEsol). Of the 34 that were measured at 0.3 eV or more, it gave 33 the right sign and 1 almost no shift, but it gave the smaller shift of Si–H in silicon the wrong sign. All are lines of O, C, Si, Ge or As, so no metal's line was checked, and none was measured at a lone defect in a bulk crystal. They are of the same bond at a surface, at an interface or in a film, where its strain, screening and charge differ. Our shift was too large in 13 of the 14 where our defect was charged (mostly O–H), and too small in 15 of the 22 where it was neutral. On 6 shifts between two forms of a guest, mostly in heavily doped or implanted samples, r²SCAN's mean miss was 2.55 eV (89%), with every sign right. Most of that miss is from two shifts in SiO₂ between forms of opposite charge, which it made about 2.5 times too large.", "known_error": "In our tests in r²SCAN, a cell about twice as large moved 35 shifts at 16 charged defects by a mean 0.02 eV (1.5% of their mean size) and at most 0.08, and 12 shifts at 6 neutral ones by a mean 0.04 eV (6%) and at most 0.15, at a deep defect in silicon. A cutoff of 600 eV with harder PAW files for the light elements moved 20 shifts by a mean 0.01 eV (0.7%). Like atoms' core levels in the perfect cells differ by up to 0.04 eV, and mostly by under 0.01, so a shift of under 0.1 eV means little. Searching 61 defects again, with three times the random moves, found a lower state at 7 of their 183 stable charges (4%).", "notes": ["La's own line isn't given, as charge that falls into its 4f shell splits that line.", "In our tests on a few gas molecules, this PAW file for Hf, with its frozen core, made Hf 4f shifts from the HfO₂ molecule's line about 0.3 eV (19%) larger than all-electron ΔSCF's in PySCF."], "lines": [{"line": "Li 1s", "atom": "Li1", "which": "the defect's own Li", "neighbours_in_r²SCAN": "4 O at 1.82 to 1.99 Å and 4 Hf at 2.50 to 2.82 Å", "Bader_charge_in_r²SCAN_e": 0.82, "against": "the line of Li_Hf(-3) in the same crystal", "shift_eV": {"r²SCAN": 0.82, "HSE06": 0.77, "PBEsol": 0.69}, "agreement_between_methods": "The three methods agree on the sign. They span 0.13 eV, or 17% of their mean size.", "parts_in_r²SCAN_eV": {"initial_state": 1.54, "screening": -0.72}, "alignment_and_images_included_in_r²SCAN_eV": 0.81, "reference_sites_in_r²SCAN": [{"neighbours": "6 O at 1.94 to 2.52 Å", "Bader_charge_e": 0.89}]}, {"line": "O 1s", "atom": "O5", "which": "the O whose bonds the defect changes most, or one of several such, which is on or near a site of its own, 2.0 Å from the nearest part of the defect", "neighbours_in_r²SCAN": "1 Li at 1.97 Å, 2 Hf at 2.00 to 2.09 Å, 1 La at 2.28 Å and 1 O at 2.56 Å", "Bader_charge_in_r²SCAN_e": -1.33, "against": "the line of O on the same kind of site in the perfect crystal", "shift_eV": {"r²SCAN": -0.05, "HSE06": -0.04, "PBEsol": -0.05}, "shift_from_the_mean_line_of_all_its_sites_eV": {"r²SCAN": -0.29, "HSE06": -0.3, "PBEsol": -0.28}, "agreement_between_methods": "The three methods agree that it's within 0.1 eV of zero. They span 0.01 eV.", "parts_in_r²SCAN_eV": {"initial_state": -0.11, "screening": 0.06}, "alignment_and_images_included_in_r²SCAN_eV": 0.09, "reference_sites_in_r²SCAN": [{"share": 0.5, "neighbours": "4 Hf at 2.14 to 2.25 Å", "Bader_charge_e": -1.35, "shift_from_the_mean_eV": 0.24}, {"is_this_atom's": true, "share": 0.5, "neighbours": "3 Hf at 2.04 to 2.14 Å", "Bader_charge_e": -1.29, "shift_from_the_mean_eV": -0.24}]}, {"line": "Hf 4f", "atom": "Hf14", "which": "the Hf whose bonds the defect changes most, or one of several such, which is on or near a site of its own, 2.5 Å from the nearest part of the defect", "neighbours_in_r²SCAN": "7 O at 2.00 to 2.40 Å and 1 Li at 2.50 Å", "Bader_charge_in_r²SCAN_e": 2.6, "against": "the line of Hf in the perfect crystal", "shift_eV": {"r²SCAN": -0.1, "HSE06": -0.1, "PBEsol": -0.11}, "agreement_between_methods": "The three methods don't settle the sign, as at least one is within 0.1 eV of zero. They span 0.01 eV, or 10% of their mean size.", "parts_in_r²SCAN_eV": {"initial_state": -0.09, "screening": -0.01}, "alignment_and_images_included_in_r²SCAN_eV": 0.09, "reference_sites_in_r²SCAN": [{"neighbours": "7 O at 2.04 to 2.25 Å", "Bader_charge_e": 2.65}]}], "structure_in_r²SCAN": {"shape": "One Li lies between the sites, with 4 O at 1.82 to 1.99 Å and 4 Hf at 2.50 to 2.82 Å. One La lies on a 7-fold site of Hf, with 7 O at 2.24 to 2.46 Å. Those two atoms are 3.81 Å apart.", "largest_force_eV_per_Å": 0.02, "triplet_above_the_closed_shell_at_this_structure_and_k_point_eV": 4.7, "nearest_and_most_shifted_atoms": {"columns": "atom, x, y and z (Å from the defect's middle), Bader charge (e), and initial-state shift (eV; Hf 4f, Li 1s and O 1s) from its own site in the perfect crystal, or for one of the defect's own atoms from its reference", "rows": ["Li1 -0.880 -1.480 -0.813 +0.82 +1.54", "La2 0.880 1.480 0.813 +2.14 –", "O3 0.215 -2.895 -1.130 -1.35 +0.24", "O4 -0.286 -0.386 -2.164 -1.34 +0.06", "O5 -0.913 0.183 0.246 -1.33 -0.11", "O6 -2.520 -2.437 -0.206 -1.39 +0.18", "O7 -0.258 3.272 1.542 -1.29 -0.40", "O8 1.752 -0.044 2.318 -1.34 -0.21", "O9 0.132 2.252 -1.314 -1.28 -0.25", "O10 2.625 2.761 -0.312 -1.35 -0.28", "O11 2.196 -0.097 -0.504 -1.34 -0.14", "O12 2.170 2.700 2.516 -1.35 -0.28", "O13 -0.249 -2.120 1.505 -1.32 +0.03", "Hf14 -2.059 -1.025 1.347 +2.60 -0.09", "O15 -2.129 -2.536 -2.788 -1.37 +0.04", "Hf16 1.524 -1.461 -1.916 +2.62 +0.03", "O17 -3.237 0.051 -0.445 -1.35 -0.26", "O18 -1.134 -0.270 3.061 -1.31 +0.27", "O19 -3.047 -2.572 2.435 -1.35 +0.23"]}, "references": {"Li_Hf(-3)": "One Li lies on a 7-fold site of Hf, with 6 O at 1.94 to 2.52 Å."}, "primitive_cell_Å": ["5.1136 0.0000 -0.0068", "0.0000 5.1816 0.0000", "-0.8647 0.0000 5.2237"], "supercell_matrix": [[-1, 2, -1], [1, 2, 1], [2, -1, -1]], "nearest_image_Å": 12.4}, "run_times": ["r²SCAN relaxation in VASP, with core levels and a triplet's single point, 2 runs (144 to 145 atoms): 683 to 1,197 s each on 16 vCPUs (AMD EPYC, Intel Xeon).", "r²SCAN relaxation of the perfect cell in VASP, with core levels and Bader charges (144 atoms): 341 s on 16 vCPUs (AMD EPYC).", "r²SCAN single point in VASP, and its Bader charges in critic2, 3 runs (144 to 145 atoms): 232 to 274 s each on 16 vCPUs (AMD EPYC, Intel Xeon).", "r²SCAN single points without a core hole and with each, in VASP, from a semilocal warm-up, 4 runs (144 to 145 atoms): 580 to 1,596 s each on 16 vCPUs (AMD EPYC).", "HSE06 single point without a core hole, in VASP, from a semilocal warm-up, 3 runs (144 to 145 atoms): 1,096 to 1,478 s each on 16 vCPUs (AMD EPYC, Intel Xeon).", "HSE06 single point with a core hole, in VASP, from a semilocal warm-up, 7 runs (144 to 145 atoms): 1,099 to 2,921 s each on 16 vCPUs (AMD EPYC, Intel Xeon).", "PBEsol single points without a core hole and with each, in VASP, from a semilocal warm-up, 4 runs (144 to 145 atoms): 310 to 1,084 s each on 16 vCPUs (AMD EPYC).", "PBEsol single point without a core hole, in VASP, from a semilocal warm-up (144 atoms): 222 s on 16 vCPUs (AMD EPYC)."]}